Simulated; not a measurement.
{"formula": "ScPuI4", "space_group": "P2/m", "property": "Bader charges", "method": {"name": "r²SCAN+rVV10, with Bader's analysis of the density", "program": "our DFT code", "known_error": "In our tests on over 100 crystals, our DFT code's and VASP's mean charges of an element differed by 0.01 e in the median, and by about 0.3 e at most, in perchlorates, where our DFT code's match a calculation with all the electrons."}, "notes": ["A Bader charge is not an oxidation state: in a salt it's usually smaller, and in an alloy it also counts how the atoms share the space.", "Our own script averages the atoms' charges, and gives any maximum of the density on a bond between two like atoms of a non-metal or metalloid to those atoms.", "Electrons between the atoms, as in an electride, count as an atom's unless the density has a maximum there.", "The values leave out spin–orbit coupling.", "The remaining notes are on the crystal's structure and ground state.", "A partly filled 5f shell has several states in r²SCAN, and a calculation can end in one that is up to 0.1 eV per atom above the lowest, with another gap and another ranking of the magnetic orders. In our tests, r²SCAN's volumes for metals with moments on plutonium ran from 6% too small to 10% too large.", "The ground state's moments on plutonium are the spins alone, without the orbital moments that spin–orbit coupling brings. The real moments on plutonium, and their order, may be quite different, and in many such metals they vanish.", "DFT can miss strong correlation in the 5f bands of plutonium, so the real states at the Fermi level may be quite different.", "Without a U, r²SCAN+rVV10 can turn an insulating oxide or halide with moments into a metal.", "r²SCAN+rVV10 can give a metal moments that are too large, or that the real one lacks, and can choose the wrong order."], "caution": "The crystal's structure or ground state is in some doubt; see the notes after the results.", "values": {"mean_charges_e": {"Sc": 1.5, "Pu": 1.39, "I": -0.72}, "mean_basin_volumes_Å3": {"Sc": 13.6, "Pu": 24.1, "I": 45.5}}, "structure": {"cell": {"a": 7.263, "b": 4.195, "c": 7.592, "beta": 107.51}, "sites": [["Sc", "1a", 0, 0, 0], ["Pu", "1e", 0.5, 0.5, 0], ["I", "2m", 0.2326, 0, 0.7338], ["I", "2n", 0.2301, 0.5, 0.2524]], "relaxed_in": "r²SCAN+rVV10", "starting_structure": "a calculated one from the Alexandria database"}, "ground_state": {"method": "r²SCAN+rVV10", "program": "our DFT code", "energy_above_hull_meV_per_atom": 32, "magnetic_order": "antiferromagnetic", "kind_of_order_is_decided_in_this_method": false}, "notes_on_the_results": {"notes": ["The remaining notes are on the crystal's structure and ground state.", "The magnetic order is undecided, since the lowest states are too close to rank with confidence.", "Spin–orbit coupling takes the ground state's density of states at the Fermi level from 0.36 to 0.52 per eV per atom. So large a change may come from a sharp peak, and is then unreliable."]}, "run_times": {"this_property": ["Our DFT code, r²SCAN+rVV10 single point with Bader charges (12 atoms, 224 k-points, spin-polarised): 3.4 min on 16 vCPUs (Intel Xeon)."]}}